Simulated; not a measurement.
{"series": "on Ge(100)-(2×1), with one H on each dimer atom: ZrL₄ binds at Ge–H and loses L as HL", "what_changes": "the ligand L", "about": "These values are gathered from the members' own records, and the series may have further members that aren't given here. A pair of members is compared in the methods that have both. The methods disagree on it if two put it in opposite orders, each by more than any stated margin, and it's otherwise too close to tell if one is within that margin. Signs are counted likewise. A percentage is null where the mean size is within the margin. Agreement between methods doesn't show that they're right.", "quantities": [{"quantity": "the barrier from the lowest earlier minimum on the surface to the saddle, in eV", "methods_and_checks": ["Plane-wave PAW DFT on slabs in the DFT code, with no zero-point terms. A learned potential proposed the structures, r²SCAN+rVV10 converged them, and any other method is a single point on those. This sort of step hasn't been checked against measurements. Where 17 of our saddles' energies from the gas were set against experiments, mostly for small molecules on silicon and metals, r²SCAN+rVV10 was off by 0.38 eV on average (70% of their mean size), and too low in 16. On the same structures the error was 0.30 eV (55%) in rev-vdW-DF2, 0.28 eV (51%) in RPBE. RPBE has no dispersion term, so can put a state that dispersion binds, as it does a large adsorbed molecule, far too high. The methods' agreement is therefore also counted without it."], "members": [{"member": "Cl", "r²SCAN+rVV10": 1.41, "HSE06-D3(BJ)": 1.4, "rev-vdW-DF2": 1.33, "RPBE": 1.35, "ωB97M-V": 1.64}, {"member": "NMe₂", "r²SCAN+rVV10": 0.24, "HSE06-D3(BJ)": 0.32, "rev-vdW-DF2": 0.17, "RPBE": 0.08, "ωB97M-V": 0.51}], "agreement": {"margin": 0.03, "all methods but RPBE": {"on_each_member's_sign": {"agree": 2, "disagree": 0}, "on_each_pair's_order": {"agree": 1, "disagree": 0}}, "all methods": {"on_each_member's_sign": {"agree": 2, "disagree": 0}, "on_each_pair's_order": {"agree": 1, "disagree": 0}}, "HSE06-D3(BJ) against r²SCAN+rVV10": {"on_each_member's_sign": {"agree": 2, "disagree": 0}, "on_each_pair's_order": {"agree": 1, "disagree": 0}, "mean_difference": 0.035, "mean_absolute_difference_as_percent_of_the_mean_size": 5.5, "mean_absolute_difference_in_changes_between_members_as_percent_of_their_mean_size": 7.7}, "rev-vdW-DF2 against r²SCAN+rVV10": {"on_each_member's_sign": {"agree": 2, "disagree": 0}, "on_each_pair's_order": {"agree": 1, "disagree": 0}, "mean_difference": -0.075, "mean_absolute_difference_as_percent_of_the_mean_size": 9.1, "mean_absolute_difference_in_changes_between_members_as_percent_of_their_mean_size": 0.9}, "ωB97M-V against r²SCAN+rVV10": {"on_each_member's_sign": {"agree": 2, "disagree": 0}, "on_each_pair's_order": {"agree": 1, "disagree": 0}, "mean_difference": 0.25, "mean_absolute_difference_as_percent_of_the_mean_size": 30.3, "mean_absolute_difference_in_changes_between_members_as_percent_of_their_mean_size": 3.4}, "RPBE against r²SCAN+rVV10": {"on_each_member's_sign": {"agree": 2, "disagree": 0}, "on_each_pair's_order": {"agree": 1, "disagree": 0}, "mean_difference": -0.11, "mean_absolute_difference_as_percent_of_the_mean_size": 13.3, "mean_absolute_difference_in_changes_between_members_as_percent_of_their_mean_size": 8.5}}}, {"quantity": "the largest rise on the whole way from the reactants to the products, any desorption included, in eV", "methods_and_checks": ["Plane-wave PAW DFT on slabs in the DFT code, with no zero-point terms. A learned potential proposed the structures, r²SCAN+rVV10 converged them, and any other method is a single point on those. This sort of step hasn't been checked against measurements. Where 17 of our saddles' energies from the gas were set against experiments, mostly for small molecules on silicon and metals, r²SCAN+rVV10 was off by 0.38 eV on average (70% of their mean size), and too low in 16. On the same structures the error was 0.30 eV (55%) in rev-vdW-DF2, 0.28 eV (51%) in RPBE. RPBE has no dispersion term, so can put a state that dispersion binds, as it does a large adsorbed molecule, far too high. The methods' agreement is therefore also counted without it."], "members": [{"member": "Cl", "r²SCAN+rVV10": 1.65, "HSE06-D3(BJ)": 1.62, "rev-vdW-DF2": 1.51, "RPBE": 1.86, "ωB97M-V": 1.77}, {"member": "NMe₂", "r²SCAN+rVV10": 0.52, "HSE06-D3(BJ)": 0.42, "rev-vdW-DF2": 0.44, "RPBE": 0.77, "ωB97M-V": 0.51}], "agreement": {"margin": 0.03, "all methods but RPBE": {"on_each_member's_sign": {"agree": 2, "disagree": 0}, "on_each_pair's_order": {"agree": 1, "disagree": 0}}, "all methods": {"on_each_member's_sign": {"agree": 2, "disagree": 0}, "on_each_pair's_order": {"agree": 1, "disagree": 0}}, "HSE06-D3(BJ) against r²SCAN+rVV10": {"on_each_member's_sign": {"agree": 2, "disagree": 0}, "on_each_pair's_order": {"agree": 1, "disagree": 0}, "mean_difference": -0.065, "mean_absolute_difference_as_percent_of_the_mean_size": 6.0, "mean_absolute_difference_in_changes_between_members_as_percent_of_their_mean_size": 6.2}, "rev-vdW-DF2 against r²SCAN+rVV10": {"on_each_member's_sign": {"agree": 2, "disagree": 0}, "on_each_pair's_order": {"agree": 1, "disagree": 0}, "mean_difference": -0.11, "mean_absolute_difference_as_percent_of_the_mean_size": 10.1, "mean_absolute_difference_in_changes_between_members_as_percent_of_their_mean_size": 5.3}, "ωB97M-V against r²SCAN+rVV10": {"on_each_member's_sign": {"agree": 2, "disagree": 0}, "on_each_pair's_order": {"agree": 1, "disagree": 0}, "mean_difference": 0.055, "mean_absolute_difference_as_percent_of_the_mean_size": 6.0, "mean_absolute_difference_in_changes_between_members_as_percent_of_their_mean_size": 11.5}, "RPBE against r²SCAN+rVV10": {"on_each_member's_sign": {"agree": 2, "disagree": 0}, "on_each_pair's_order": {"agree": 1, "disagree": 0}, "mean_difference": 0.23, "mean_absolute_difference_as_percent_of_the_mean_size": 21.2, "mean_absolute_difference_in_changes_between_members_as_percent_of_their_mean_size": 3.5}}}, {"quantity": "the saddle's energy from the gas, in eV", "methods_and_checks": ["Plane-wave PAW DFT on slabs in the DFT code, with no zero-point terms. A learned potential proposed the structures, r²SCAN+rVV10 converged them, and any other method is a single point on those. This sort of step hasn't been checked against measurements. Where 17 of our saddles' energies from the gas were set against experiments, mostly for small molecules on silicon and metals, r²SCAN+rVV10 was off by 0.38 eV on average (70% of their mean size), and too low in 16. On the same structures the error was 0.30 eV (55%) in rev-vdW-DF2, 0.28 eV (51%) in RPBE. RPBE has no dispersion term, so can put a state that dispersion binds, as it does a large adsorbed molecule, far too high. The methods' agreement is therefore also counted without it."], "members": [{"member": "Cl", "r²SCAN+rVV10": 0.84, "HSE06-D3(BJ)": 0.58, "rev-vdW-DF2": 0.85, "RPBE": 1.86, "ωB97M-V": 0.95}, {"member": "NMe₂", "r²SCAN+rVV10": -0.46, "HSE06-D3(BJ)": -0.56, "rev-vdW-DF2": -0.44, "RPBE": 0.77, "ωB97M-V": -0.31}], "agreement": {"margin": 0.03, "all methods but RPBE": {"on_each_member's_sign": {"agree": 2, "disagree": 0}, "on_each_pair's_order": {"agree": 1, "disagree": 0}}, "all methods": {"on_each_member's_sign": {"agree": 1, "disagree": 1}, "on_each_pair's_order": {"agree": 1, "disagree": 0}}, "HSE06-D3(BJ) against r²SCAN+rVV10": {"on_each_member's_sign": {"agree": 2, "disagree": 0}, "on_each_pair's_order": {"agree": 1, "disagree": 0}, "mean_difference": -0.18, "mean_absolute_difference_as_percent_of_the_mean_size": 27.7, "mean_absolute_difference_in_changes_between_members_as_percent_of_their_mean_size": 12.3}, "rev-vdW-DF2 against r²SCAN+rVV10": {"on_each_member's_sign": {"agree": 2, "disagree": 0}, "on_each_pair's_order": {"agree": 1, "disagree": 0}, "mean_difference": 0.015, "mean_absolute_difference_as_percent_of_the_mean_size": 2.3, "mean_absolute_difference_in_changes_between_members_as_percent_of_their_mean_size": 0.8}, "ωB97M-V against r²SCAN+rVV10": {"on_each_member's_sign": {"agree": 2, "disagree": 0}, "on_each_pair's_order": {"agree": 1, "disagree": 0}, "mean_difference": 0.13, "mean_absolute_difference_as_percent_of_the_mean_size": 20.0, "mean_absolute_difference_in_changes_between_members_as_percent_of_their_mean_size": 3.1}, "RPBE against r²SCAN+rVV10": {"on_each_member's_sign": {"agree": 1, "disagree": 1}, "on_each_pair's_order": {"agree": 1, "disagree": 0}, "mean_difference": 1.12, "mean_absolute_difference_as_percent_of_the_mean_size": 173.1, "mean_absolute_difference_in_changes_between_members_as_percent_of_their_mean_size": 16.2}}}, {"quantity": "the adsorption energy, in eV", "methods_and_checks": ["Plane-wave PAW DFT on slabs in the DFT code, with no zero-point terms. A learned potential proposed the structures, r²SCAN+rVV10 converged them, and any other method is a single point on those. This sort of step hasn't been checked against measurements. Where 17 of our saddles' energies from the gas were set against experiments, mostly for small molecules on silicon and metals, r²SCAN+rVV10 was off by 0.38 eV on average (70% of their mean size), and too low in 16. On the same structures the error was 0.30 eV (55%) in rev-vdW-DF2, 0.28 eV (51%) in RPBE. RPBE has no dispersion term, so can put a state that dispersion binds, as it does a large adsorbed molecule, far too high. The methods' agreement is therefore also counted without it."], "members": [{"member": "Cl", "r²SCAN+rVV10": -0.57, "HSE06-D3(BJ)": -0.81, "rev-vdW-DF2": -0.48, "RPBE": 0.51, "ωB97M-V": -0.69}, {"member": "NMe₂", "r²SCAN+rVV10": -0.7, "HSE06-D3(BJ)": -0.88, "rev-vdW-DF2": -0.6, "RPBE": 0.68, "ωB97M-V": -0.82}], "agreement": {"margin": 0.03, "all methods but RPBE": {"on_each_member's_sign": {"agree": 2, "disagree": 0}, "on_each_pair's_order": {"agree": 1, "disagree": 0}}, "all methods": {"on_each_member's_sign": {"agree": 0, "disagree": 2}, "on_each_pair's_order": {"agree": 0, "disagree": 1}}, "HSE06-D3(BJ) against r²SCAN+rVV10": {"on_each_member's_sign": {"agree": 2, "disagree": 0}, "on_each_pair's_order": {"agree": 1, "disagree": 0}, "mean_difference": -0.21, "mean_absolute_difference_as_percent_of_the_mean_size": 33.1, "mean_absolute_difference_in_changes_between_members_as_percent_of_their_mean_size": 46.2}, "rev-vdW-DF2 against r²SCAN+rVV10": {"on_each_member's_sign": {"agree": 2, "disagree": 0}, "on_each_pair's_order": {"agree": 1, "disagree": 0}, "mean_difference": 0.095, "mean_absolute_difference_as_percent_of_the_mean_size": 15.0, "mean_absolute_difference_in_changes_between_members_as_percent_of_their_mean_size": 7.7}, "ωB97M-V against r²SCAN+rVV10": {"on_each_member's_sign": {"agree": 2, "disagree": 0}, "on_each_pair's_order": {"agree": 1, "disagree": 0}, "mean_difference": -0.12, "mean_absolute_difference_as_percent_of_the_mean_size": 18.9, "mean_absolute_difference_in_changes_between_members_as_percent_of_their_mean_size": 0.0}, "RPBE against r²SCAN+rVV10": {"on_each_member's_sign": {"agree": 0, "disagree": 2}, "on_each_pair's_order": {"agree": 0, "disagree": 1}, "mean_difference": 1.23, "mean_absolute_difference_as_percent_of_the_mean_size": 193.7, "mean_absolute_difference_in_changes_between_members_as_percent_of_their_mean_size": 230.8}}}, {"quantity": "the reaction energy, in eV", "methods_and_checks": ["Plane-wave PAW DFT on slabs in the DFT code, with no zero-point terms. A learned potential proposed the structures, r²SCAN+rVV10 converged them, and any other method is a single point on those. This sort of step hasn't been checked against measurements. Where 17 of our saddles' energies from the gas were set against experiments, mostly for small molecules on silicon and metals, r²SCAN+rVV10 was off by 0.38 eV on average (70% of their mean size), and too low in 16. On the same structures the error was 0.30 eV (55%) in rev-vdW-DF2, 0.28 eV (51%) in RPBE. RPBE has no dispersion term, so can put a state that dispersion binds, as it does a large adsorbed molecule, far too high. The methods' agreement is therefore also counted without it."], "members": [{"member": "Cl", "r²SCAN+rVV10": 1.08, "HSE06-D3(BJ)": 0.8, "rev-vdW-DF2": 1.03, "RPBE": 1.47, "ωB97M-V": 1.08}, {"member": "NMe₂", "r²SCAN+rVV10": -0.55, "HSE06-D3(BJ)": -0.81, "rev-vdW-DF2": -0.53, "RPBE": 0.18, "ωB97M-V": -0.58}], "agreement": {"margin": 0.03, "all methods but RPBE": {"on_each_member's_sign": {"agree": 2, "disagree": 0}, "on_each_pair's_order": {"agree": 1, "disagree": 0}}, "all methods": {"on_each_member's_sign": {"agree": 1, "disagree": 1}, "on_each_pair's_order": {"agree": 1, "disagree": 0}}, "HSE06-D3(BJ) against r²SCAN+rVV10": {"on_each_member's_sign": {"agree": 2, "disagree": 0}, "on_each_pair's_order": {"agree": 1, "disagree": 0}, "mean_difference": -0.27, "mean_absolute_difference_as_percent_of_the_mean_size": 33.1, "mean_absolute_difference_in_changes_between_members_as_percent_of_their_mean_size": 1.2}, "rev-vdW-DF2 against r²SCAN+rVV10": {"on_each_member's_sign": {"agree": 2, "disagree": 0}, "on_each_pair's_order": {"agree": 1, "disagree": 0}, "mean_difference": -0.015, "mean_absolute_difference_as_percent_of_the_mean_size": 4.3, "mean_absolute_difference_in_changes_between_members_as_percent_of_their_mean_size": 4.3}, "ωB97M-V against r²SCAN+rVV10": {"on_each_member's_sign": {"agree": 2, "disagree": 0}, "on_each_pair's_order": {"agree": 1, "disagree": 0}, "mean_difference": -0.015, "mean_absolute_difference_as_percent_of_the_mean_size": 1.8, "mean_absolute_difference_in_changes_between_members_as_percent_of_their_mean_size": 1.8}, "RPBE against r²SCAN+rVV10": {"on_each_member's_sign": {"agree": 1, "disagree": 1}, "on_each_pair's_order": {"agree": 1, "disagree": 0}, "mean_difference": 0.56, "mean_absolute_difference_as_percent_of_the_mean_size": 68.7, "mean_absolute_difference_in_changes_between_members_as_percent_of_their_mean_size": 20.9}}}]}